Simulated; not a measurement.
{"title": "On bare rutile TiO₂(110), one Ti atom takes 3 OCH₃", "sort": "removal by an acid", "process": "A model of a step in thermal atomic layer etching. Materials and reagents are varied systematically, so this pair needn't be a known or workable etch.", "surface": "bare rutile TiO₂(110). The reacting atom is one of the top Ti atoms, chosen for its low coordination. It starts with 5 O as neighbours.", "notation": "Each energy is that of its equation's right side less the left, so it's negative where energy is released. What isn't in square brackets is a gas.", "series": [{"series": "On oxides, a metal atom takes 3 OCH₃", "what_changes": "the surface", "here": "bare rutile TiO₂(110)"}, {"series": "On the (110) face of a rutile dioxide, a metal atom takes 3 OCH₃", "what_changes": "the compound", "here": "TiO₂"}, {"series": "On bare rutile TiO₂(110), one Ti atom takes 3 of an anionic ligand", "what_changes": "the ligand", "here": "OCH₃"}, {"series": "On bare rutile TiO₂(110), one Ti atom takes one OCH₃ after another", "what_changes": "their number", "here": 3}], "method": {"slab": "The slab was cut from the bulk crystal, with 3 trilayers, of which the lowest is held. Its back has split water, which stands in for the crystal below. For this record DFT relaxed all but the 54 held atoms of the slab's 126 (Ti₃₆H₁₂O₇₈), in a periodic cell of 10.97 by 10.97 Å at 72° (1.15 nm²) that is 30 Å high.", "dft": "Plane-wave PAW DFT in our DFT code, with a cutoff of 570 eV (around which the plane waves fade out), the Γ point alone, Gaussian smearing of 0.02 eV and a dipole correction. Each gas is one molecule in a box, at the same cutoff. Structures were converged on r²SCAN+rVV10's own forces, to 0.03 eV/Å unless a doubt says otherwise, by our optimiser, in which a learned potential only chooses the next point. Each energy is then a single point with a search for lower electronic states, magnetic ones included. The values in HSE06-D3(BJ), rev-vdW-DF2, RPBE and ωB97M-V are such single points on r²SCAN+rVV10's structures, and not those methods' own minima or saddles. RPBE has no dispersion term, so can put a state that dispersion binds, as it does a large adsorbed molecule, far too high.", "search": "Each changed surface was searched with the potential PET-MAD-S 1.6, learned from r²SCAN without spin, with D3(BJ) added, in 480 to 576 relaxations from random starts, short hot dynamics, ligands placed anew, hops of anions and hops of protons. Only forms in which every ligand is whole and bonded to the reacting atom, and no other metal atom has moved by over 1.6 Å, were counted. Those counts include a deeper search, from new starts and with more moves of anions, for the surface with 2 OCH₃ on its Ti atom and 2 H on its O atoms and the surface with 3 OCH₃ on its Ti atom and 3 H on its O atoms. Molecules' shapes and spins were searched with the learned potential OrbMol-v2. DFT relaxed the lowest one or few of each, and its own lowest is given. A lower form may exist."}, "known_errors": ["This sort missed our check against whether acetylacetone etches oxide powders continuously, a little or not at all, which tests only an order. Over 9 cases, the energy of an atom's whole removal from one flat face in r²SCAN+rVV10 put 7 of 20 like pairs (35%) in the measured order, where the mark was 75% and chance gives 50%. So these energies alone don't tell which oxides an acid etches. No other acid was tested. Split afterwards, 4 of 6 pairs of one valence were right, but only 3 of the other 14. The likely reason is that these energies lack the entropy of the gas that is used up, and so favour a metal that takes more ligands.", "A search with twice the effort and another seed led DFT to a form of one of the changed surfaces over 0.1 eV lower in 11 of 46 repeated cases (by up to 1.33 eV). Those repeats were made without any deeper search. On halides, slabs with 1.5 to 2.1 times the atoms changed 12 cases' energies by 0.076 eV on average (2.1% of their mean size), and by at most 0.22. VASP, on the same structures and where it found the same total moments, changed 26 cases' energies by 0.035 eV on average (1.3% of their mean size), and by at most 0.18. A finer k-mesh changed 24 cases' energies by 0.007 eV on average (0.2% of their mean size), and by at most 0.08.", "With two or more ligands on the atom, one search alone can miss a far lower form. ", "Molecules and crystals passed our check of the changes between like cases, against measured or tabulated enthalpies, which include the vibrations that these energies lack. r²SCAN+rVV10's mean errors, with their shares of the enthalpies' mean size, were 0.17 eV (5%) for 19 sublimations of halides, 0.10 eV (9%) for 13 gaseous dimers and adducts, 0.31 eV (33%) for 9 gas reactions that each exchange two to four F for Cl (half of it from InF₃ alone) and 0.33 eV (35%) for 4 reactions that form gaseous acetylacetonates. In the first two groups its values mostly lie above the enthalpies. On r²SCAN+rVV10's structures the four shares were 4, 8, 50 and 52% in HSE06-D3(BJ); 11, 10, 39 and 46% in rev-vdW-DF2; 43, 42, 41 and 53% in RPBE; 4, 5, 35 and 24% in ωB97M-V.", "Energies are electronic ones, extrapolated to no smearing, with no zero-point, thermal or entropy terms and no spin–orbit coupling. They hold for this slab and coverage, and the slab's size wasn't varied for this case.", "These are differences between minima. No barrier was calculated, nor any decomposition of the ligands, and each gas is the one written molecule, though some would condense or form larger ones."], "doubts": ["Some of these results are doubtful; see the notes after them."], "values": [{"quantity": "energy to take up the last ligand from its acid", "definition": "[the surface with 2 OCH₃ on its Ti atom and 2 H on its O atoms] + CH₃OH → [the surface with 3 OCH₃ on its Ti atom and 3 H on its O atoms]", "eV": {"r²SCAN+rVV10": -1.73, "HSE06-D3(BJ)": -1.59, "rev-vdW-DF2": -1.61, "RPBE": -1.17, "ωB97M-V": -1.69}, "agreement": "The 4 methods with dispersion agree on the sign, and span 0.14 eV, or 8% of r²SCAN+rVV10's value. RPBE, without dispersion, has the same sign as r²SCAN+rVV10."}], "notes": ["In the search for the surface with 2 OCH₃ on its Ti atom and 2 H on its O atoms, the learned potential met a form 1.14 eV below its own lowest, in which a ligand was no longer bonded to the reacting atom, and which DFT didn't calculate. That form was passed over, so the state may be metastable.", "With 2 OCH₃, 1 of the surface's own O has changed site. That state's energy includes this, on which the methods can differ much.", "In the search for the surface with 3 OCH₃ on its Ti atom and 3 H on its O atoms, the learned potential met a form 0.56 eV below its own lowest, in which a ligand was no longer bonded to the reacting atom, and which DFT didn't calculate. That form was passed over, so the state may be metastable.", "With 3 OCH₃, the Ti atom has moved 5.2 Å from its site, and is already partly removed."], "states": {"about": "All of these are r²SCAN+rVV10's, unless a key names another method. An atom's number is its place in the cell, and a bonded neighbour is any atom within about 1.3 times the sum of the covalent radii. A slab's gap and edges are those of the whole thin slab at its k-points, surface states and underside included, so they aren't the material's own. The dipole is the whole cell's, and is positive where its positive end is on top. Numbers differ from state to state. Positions are those of the reacting atom, its ligands and their bonded neighbours, or of the atoms around a vacancy, with the vacuum along +z.", "each": [{"state": "the starting surface", "formula": "Ti₃₆H₁₂O₇₈", "bonded_neighbours_Å": {"Ti98": "O86 1.79, O110 1.94, O109 1.94, O119 1.94, O118 1.94"}, "bonds_that_tie_it_to_the_surface_Å": {"Ti98": [1.79, 1.94, 1.94, 1.94, 1.94]}, "bader_charges_e": {"Ti98": 2.33}, "gap_eV": {"r²SCAN+rVV10": 2.27, "HSE06-D3(BJ)": 3.43}, "band_edges_from_the_vacuum_eV": {"r²SCAN+rVV10": {"highest_filled": -7.53, "lowest_empty": -5.26}, "HSE06-D3(BJ)": {"highest_filled": -8.27, "lowest_empty": -4.84}}, "dipole_e_Å": -0.52, "positions_Å": "O86 2.40 1.74 12.84; Ti98 2.40 1.73 14.64; O109 0.49 1.84 14.97; O110 2.87 3.58 14.97; O118 1.93 -0.13 14.95; O119 4.31 1.62 14.95"}, {"state": "the surface with 2 OCH₃ on its Ti atom and 2 H on its O atoms", "formula": "Ti₃₆C₂H₂₀O₈₀", "other_starts_relaxed_by_dft_lie_higher_by_eV": [0.07, 0.2, 0.28, 0.4, 0.44], "bonded_neighbours_Å": {"Ti98": "O133 1.79, O110 1.86, O119 1.95, O118 1.97, O86 2.21, O127 2.28", "H132": "O109 0.97", "H138": "O121 0.96"}, "bonds_that_tie_it_to_the_surface_Å": {"Ti98": [1.86, 1.95, 1.97, 2.21]}, "ligands'_bonds_to_metal_atoms_Å": ["OCH₃: O127–Ti97 2.03, O127–Ti98 2.28, O127–Ti106 2.23", "OCH₃: O133–Ti98 1.79"], "rise_from_its_starting_place_Å": 0.43, "bader_charges_e": {"Ti98": 2.32, "O127": -1.21, "O133": -1.08, "sum over the ligands": -1.07}, "gap_eV": {"r²SCAN+rVV10": 2.27, "HSE06-D3(BJ)": 3.43}, "dipole_e_Å": 0.07}, {"state": "the surface with 3 OCH₃ on its Ti atom and 3 H on its O atoms", "formula": "Ti₃₆C₃H₂₄O₈₁", "other_starts_relaxed_by_dft_lie_higher_by_eV": [0.13, 0.37, 0.68, 0.76, 0.76, 0.82], "bonded_neighbours_Å": {"Ti98": "O128 1.77, O126 1.97, O139 1.98, O133 1.98, O121 2.00, O114 2.08", "H127": "O122 0.96", "H138": "O109 0.98", "H144": "O119 0.97"}, "bonds_that_tie_it_to_the_surface_Å": {"Ti98": [1.97, 2.0, 2.08]}, "ligands'_bonds_to_metal_atoms_Å": ["OCH₃: O128–Ti98 1.77", "OCH₃: O133–Ti97 2.04, O133–Ti98 1.98", "OCH₃: O139–Ti98 1.98, O139–Ti102 2.06"], "rise_from_its_starting_place_Å": 2.18, "bader_charges_e": {"Ti98": 2.33, "O128": -1.13, "O133": -1.18, "O139": -1.18, "sum over the ligands": -1.65}, "gap_eV": {"r²SCAN+rVV10": 2.24, "HSE06-D3(BJ)": 3.4}, "band_edges_from_the_vacuum_eV": {"r²SCAN+rVV10": {"highest_filled": -6.09, "lowest_empty": -3.85}, "HSE06-D3(BJ)": {"highest_filled": -6.85, "lowest_empty": -3.45}}, "dipole_e_Å": 0.4, "positions_Å": "Ti97 0.21 0.01 14.79; Ti98 -2.21 0.57 16.81; Ti102 -2.28 -1.76 14.75; O109 0.46 1.97 14.73; O114 -1.94 0.13 14.80; O119 -6.47 1.64 15.14; O121 -1.86 2.38 16.03; O122 0.49 4.29 16.18; O126 -4.02 0.80 16.06; H127 0.99 3.62 16.66; O128 -2.58 0.84 18.53; C129 -3.42 1.08 19.62; H130 -3.24 2.08 20.01; H131 -3.22 0.35 20.41; H132 -4.46 0.99 19.32; O133 -0.25 0.25 16.76; C134 0.40 -0.49 17.79; H135 1.48 -0.42 17.65; H136 0.11 -1.54 17.74; H137 0.12 -0.08 18.76; H138 1.25 2.17 14.20; O139 -2.41 -1.40 16.78; C140 -3.18 -2.16 17.70; H141 -4.25 -1.98 17.54; H142 -2.96 -3.22 17.56; H143 -2.92 -1.87 18.72; H144 -7.41 1.40 15.20"}, {"state": "CH₃OH", "formula": "CH₄O", "bonded_neighbours_Å": {"H1": "O2 0.96"}, "bader_charges_e": {"H1": 0.56, "O2": -1.11}}]}, "notes_on_the_results": {"doubts": ["Binding on this face swings with the number of layers. On the bare slab, split water is bound about 0.1 eV (8%) more strongly than the mean for six and seven layers, and NH₃ within 2% of it. The slab's highest filled level lies in its lower half, about 0.3 eV inside the upper half's gap."]}, "run_times": ["r²SCAN+rVV10 relaxation in our DFT code, with the learned potential PET-MAD choosing the steps, 14 runs (126 to 144 atoms): 50 to 280 s each on 16 vCPUs (AMD EPYC, Intel Xeon).", "r²SCAN+rVV10 single point in our DFT code, with a search for lower electronic states, 14 runs (126 to 144 atoms): 87 to 366 s each on 16 vCPUs (AMD EPYC, Intel Xeon, Intel Xeon Platinum 8488C).", "search for low forms with the learned potential PET-MAD and D3(BJ), 7 runs (129 to 144 atoms): 1,900 to 6,367 s each on 16 vCPUs (AMD EPYC).", "search for low forms with the learned potential PET-MAD and D3(BJ) (126 atoms): 2,694 s on 32 vCPUs (AMD EPYC).", "rev-vdW-DF2 single point in our DFT code, with a search for lower electronic states, 3 runs (126 to 144 atoms): 41 to 141 s each on 16 vCPUs (AMD EPYC, Intel Xeon).", "RPBE single point in our DFT code, with a search for lower electronic states, 3 runs (126 to 144 atoms): 26 to 112 s each on 16 vCPUs (AMD EPYC, Intel Xeon).", "HSE06-D3(BJ) single point in our DFT code, with a search for lower electronic states (126 atoms): 19 s on one H200.", "ωB97M-V single point in our DFT code, with a search for lower electronic states, 3 runs (126 to 144 atoms): 35 to 41 s each on one H100.", "HSE06-D3(BJ) single point in our DFT code, with a search for lower electronic states (138 atoms): 1,133 s on 16 vCPUs (Intel Xeon).", "HSE06-D3(BJ) single point in our DFT code, with a search for lower electronic states (144 atoms): 20 s on one H100.", "search for a molecule's low forms with the learned potential OrbMol-v2 (6 atoms): 9 s on 8 vCPUs (Intel Xeon).", "r²SCAN+rVV10 relaxation of a molecule in our DFT code, with the learned potential OrbMol-v2 choosing the steps (6 atoms): 14 s on 16 vCPUs (AMD EPYC).", "r²SCAN+rVV10 single point of a molecule in our DFT code, with a search for lower electronic states (6 atoms): 38 s on 8 vCPUs (AMD EPYC).", "rev-vdW-DF2 single point of a molecule in our DFT code, with a search for lower electronic states (6 atoms): 20 s on 8 vCPUs (AMD EPYC).", "RPBE single point of a molecule in our DFT code, with a search for lower electronic states (6 atoms): 15 s on 8 vCPUs (AMD EPYC).", "HSE06-D3(BJ) single point of a molecule in our DFT code, with a search for lower electronic states (6 atoms): 24 s on 8 vCPUs (AMD EPYC).", "ωB97M-V single point of a molecule in our DFT code, with a search for lower electronic states (6 atoms): 80 s on 8 vCPUs (AMD EPYC)."]}